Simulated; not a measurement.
{"formula": "HfZr2Fe", "space_group": "C2/m", "property": "Bader charges", "method": {"name": "r²SCAN, with Bader's analysis of the density", "program": "our DFT code", "known_error": "In our tests on over 100 crystals, our DFT code's and VASP's mean charges of an element differed by 0.01 e in the median, and by about 0.3 e at most, in perchlorates, where our DFT code's match a calculation with all the electrons."}, "notes": ["Sites are numbered by element in the order of the structure's list, and are given only where an element's atoms differ by 0.05 e or more.", "A Bader charge is not an oxidation state: in a salt it's usually smaller, and in an alloy it also counts how the atoms share the space.", "Our own script averages the atoms' charges, and gives any maximum of the density on a bond between two like atoms of a non-metal or metalloid to those atoms.", "Electrons between the atoms, as in an electride, count as an atom's unless the density has a maximum there.", "The values leave out spin–orbit coupling.", "The remaining notes are on the crystal's structure and ground state.", "r²SCAN puts the magnetic metals Cr, Fe and Co too low in energy beside many of their compounds, so one that has been made can seem unstable, most of all where that element is among its competing phases.", "r²SCAN can give a metal moments that are too large, or that the real one lacks, and can choose the wrong order."], "caution": "The crystal's structure or ground state is in some doubt; see the notes after the results.", "structure": {"cell": {"a": 10.938, "b": 3.274, "c": 8.886, "beta": 91.83}, "sites": [["Hf", "4i", 0.0726, 0, 0.2587], ["Zr", "4i", 0.3614, 0, 0.4369], ["Zr", "4i", 0.3676, 0, 0.0529], ["Fe", "4i", 0.2366, 0, 0.7628]], "relaxed_in": "r²SCAN", "starting_structure": "a calculated one from the Alexandria database"}, "values": {"mean_charges_e": {"Hf": 0.43, "Zr": 0.73, "Fe": -1.9}, "charges_of_unlike_sites_e": {"Zr1": 0.7, "Zr2": 0.77}, "mean_basin_volumes_Å3": {"Hf": 21.2, "Zr": 18.6, "Fe": 21.2}}, "ground_state": {"method": "r²SCAN", "program": "our DFT code", "energy_above_hull_meV_per_atom": 111, "magnetic_order": "antiferromagnetic"}, "notes_on_the_results": {"notes": ["The remaining notes are on the crystal's structure and ground state.", "The crystal's relaxation began in space group Cmcm with 8 atoms in the primitive cell, and didn't keep that symmetry.", "Against the structure on which the magnetic orders were first compared, the lowest one's relaxation strains the crystal by up to 1.7% and shifts atoms by up to 0.12 Å."]}, "run_times": {"this_property": ["Our DFT code, r²SCAN single point with Bader charges (16 atoms, 320 k-points, spin-polarised): 82 s on 16 vCPUs (AMD EPYC)."]}}